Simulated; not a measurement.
{"material": "Fm-3m ScAs(100) on Cmcm Zr₃AlN(010)", "family": "joints between two conductors", "design": {"substrate": "Zr3AlN", "film": "ScAs", "fit": 1}, "method": "One abrupt interface between two stoichiometric slabs in vacuum, at 0 K, with the film strained to the substrate. Indices are on the axes of each space group's standard setting. Each crystal was relaxed beforehand in r²SCAN+rVV10 in VASP. The learned potential PET-MAD ranked its faces and endings, and with D3 chose the arrangement, and but for magnetic metals and some other magnets set the film's thinning and inner displacements and each slab's far face, which DFT holds as they are. r²SCAN+rVV10 in our DFT code (PAW, 480 eV, dipole correction) relaxed up to 6 Å on each side of the interface, and the same atoms of each slab alone, for up to three pairs of endings. The values are those of the pair with the highest work of separation less the cost of its two cuts, which is the potential's less what the bare slabs gain in DFT.", "check_against_measurements": {"summary": "The works were compared with published values for 30 pairs. The 6 pairs of solid elements, whose values rest on estimated surface energies, were 0.27 J/m² off (root mean square), but the 24 of a metal on a carbide, nitride or boride, mostly measured as liquid drops and then raised by 28% (the median by which the solid metals' calculated surface energies exceed their liquids' measured surface tensions), were 1.3 J/m² too high on average, and their differences hardly beat predicting none (1.15 against 1.26 J/m²). The work functions of 41 faces, nearly all of elements, were 0.31 eV off, and 0.11 eV too low on average. Works between other compounds, and the distance, are unchecked. About a fifth of the library was added after this comparison: most of its magnets, ordered alloys and semimetals, every crystal of over 24 atoms, and those with Pr, Nd or a noble gas.", "properties": {"work of separation": {"bar": "missed, with an error in a change of 1.18 J/m², against a bar of 0.45 and 1.44 for predicting no change", "least_change_taken_as_resolved": "1.45 J/m²"}, "contact potential": {"bar": "missed, with an error in a change of 0.41 eV, against a bar of 0.30 and 0.82 for predicting no change", "least_change_taken_as_resolved": "0.45 eV"}}}, "warnings": ["Nothing tests how far the two crystals would react in time, or whether this interface could be grown. Other faces, endings or oxygen contents can give very different values."], "caution": "Some of these results are doubtful; see the notes after them.", "substrate": {"formula": "Zr3AlN", "space_group": "Cmcm", "lattice_lengths_A": [3.361, 11.527, 8.983], "face": "(010)", "cells_in_the_ending": 1, "outer_planes_before_relaxing": "Zr₂, Zr at 0.9 Å, N₂ at 1.5 Å, Zr at 2.0 Å", "on_the_relaxed_bare_face": "each element's outermost atom lies at a depth of 0.0 Å for Zr, 1.3 Å for N and 4.2 Å for Al", "bare_work_function_eV": 4.02}, "film": {"formula": "ScAs", "space_group": "Fm-3m", "lattice_lengths_A": [5.47, 5.47, 5.47], "face": "(100)", "cells_in_the_ending": 1, "outer_planes_before_relaxing": "ScAs, ScAs at 2.7 Å", "on_the_relaxed_bare_face": "each element's outermost atom lies at a depth of 0.0 Å for As and 0.2 Å for Sc", "note": "The lattice lengths are the unstrained crystal's, and the bare levels the strained film's.", "bare_work_function_eV": 4.33}, "fit": "10 cells of ScAs(100) on 5 of Zr₃AlN(010), with [01-3] along [001], in 151.0 Å² and 200 atoms; the film is strained by +3.9% and −2.9% in the plane and +0.0% along its normal", "values": {"work_of_separation_J_per_m2": 2.53, "shortest_distance_across_A": 2.63, "contact_potential_eV": 0.31}, "standard_errors": {}, "definitions": {"work_of_separation_J_per_m2": "The energy to part the interface into two relaxed slabs, with the film still strained.", "shortest_distance_across_A": "The shortest distance between an atom of the substrate and one of the film.", "contact_potential_eV": "The film's work function less the substrate's, on the bare faces that join."}, "search": ["the learned potential PET-MAD, with D3's dispersion, relaxed 30 placings of 3 pairs of endings, and has a work of separation of 2.70 J/m² for this one", "Zr₃AlN ends, before relaxing and in one cell of its face, in Zr₂, Zr at 0.9 Å, N₂ at 1.5 Å, Zr at 2.0 Å", "ScAs ends, before relaxing and in one cell of its face, in ScAs, ScAs at 2.7 Å"], "other_endings": ["in the same DFT with Zr₃AlN ending in Al, Zr₂ at 1.5 Å, Zr at 2.4 Å, N₂ at 2.9 Å (the cut goes through a plane of Al₂, and leaves it partly filled, with Al), which ranks 0.84 J/m² behind: contact potential −0.49 eV and work of separation 1.66 J/m², with a bare work function of 4.82 eV for Zr₃AlN and As–Al nearest across (its joined cell's furthest atom, of As, moved 1.35 Å; less sure, for a rearranged joined cell)", "in the same DFT with Zr₃AlN ending in Al₂, Zr₂ at 1.5 Å, Zr at 2.4 Å, N₂ at 2.9 Å, which ranks 1.09 J/m² behind: contact potential +0.21 eV and work of separation 1.46 J/m², with a bare work function of 4.12 eV for Zr₃AlN and As–Al nearest across (its joined cell's furthest atom, of As, moved 1.08 Å)"], "bonding": "shortest distance across 2.63 Å (As–Zr, the film's atom first); contacts within 1.17 times their covalent radii and 0.7 Å of both atoms' shortest: As–Zr 15.9 per nm² at 2.63–3.11 Å, Sc–Zr 9.3 per nm² at 3.03–3.61 Å", "structure": {"cell_A": [[0.0, 8.983, 0.0], [-16.806, 0.0, 0.0], [0.0, 0.0, 38.4]], "symbols": "Al Al Zr Zr Zr N N Zr Zr Zr Al Al Zr Zr Zr N N Zr Zr Zr Al Al Zr Zr Zr N N Zr Zr Zr Al Al Zr Zr Zr N N Zr Zr Zr Al Al Zr Zr Zr N N Zr Zr Zr Al Al Zr Zr Zr N N Zr Zr Zr Al Al Zr Zr Zr N N Zr Zr Zr Al Al Zr Zr Zr N N Zr Zr Zr Al Al Zr Zr Zr N N Zr Zr Zr Al Al Zr Zr Zr N N Zr Zr Zr Sc As Sc As Sc As Sc As Sc As Sc As Sc As Sc As Sc As Sc As Sc As Sc As Sc As Sc As Sc As Sc As Sc As Sc As Sc As Sc As Sc As Sc As Sc As Sc As Sc As Sc As Sc As Sc As Sc As Sc As Sc As Sc As Sc As Sc As Sc As Sc As Sc As Sc As Sc As Sc As Sc As Sc As Sc As Sc As Sc As Sc As Sc As Sc As Sc As Sc As", "substrate_atoms": 100, "positions_from_the_learned_potential_A": [[-11.76, 6.73, 7.47], [-13.45, 2.25, 7.64], [-13.45, 8.58, 8.92], [-13.45, 4.89, 8.92], [-11.76, 2.24, 9.91], [-11.77, 8.97, 10.37], [-11.77, 4.5, 10.38], [-11.76, 6.74, 10.91], [-13.44, 0.37, 11.84], [-13.45, 4.12, 11.85], [-13.45, 6.75, 13.21], [-11.8, 2.25, 13.16], [-11.75, 8.53, 14.67], [-11.76, 4.97, 14.69], [-13.44, 2.25, 15.44], [-13.41, 0.05, 16.16], [-13.42, 4.5, 16.13], [-10.08, 6.74, 16.96], [-11.63, 0.55, 17.45], [-11.8, 3.73, 17.49], [-8.4, 6.73, 7.47], [-10.09, 2.25, 7.64], [-10.08, 8.58, 8.92], [-10.09, 4.89, 8.92], [-8.4, 2.24, 9.91], [-8.4, 8.97, 10.37], [-8.41, 4.5, 10.38], [-8.4, 6.74, 10.91], [-10.08, 0.37, 11.84], [-10.08, 4.12, 11.85], [-10.08, 6.74, 13.18], [-8.37, 2.24, 13.16], [-8.41, 8.51, 14.69], [-8.42, 4.94, 14.67], [-10.08, 2.25, 15.3], [-10.03, 0.05, 16.1], [-10.14, 4.45, 16.1], [-6.82, 6.69, 16.74], [-8.37, 0.76, 17.49], [-8.54, 3.94, 17.45], [-5.04, 6.73, 7.47], [-6.72, 2.25, 7.64], [-6.72, 8.58, 8.92], [-6.72, 4.89, 8.92], [-5.04, 2.24, 9.91], [-5.04, 8.97, 10.37], [-5.04, 4.5, 10.38], [-5.04, 6.74, 10.91], [-6.72, 0.37, 11.84], [-6.72, 4.12, 11.85], [-6.72, 6.72, 13.21], [-5.03, 2.24, 13.21], [-5.04, 8.52, 14.69], [-5.04, 4.91, 14.7], [-6.73, 2.24, 15.44], [-6.75, 8.98, 16.13], [-6.76, 4.45, 16.16], [-3.4, 6.68, 16.88], [-5.12, 0.38, 17.53], [-5.05, 3.9, 17.52], [-1.68, 6.73, 7.47], [-3.36, 2.25, 7.64], [-3.36, 8.58, 8.92], [-3.36, 4.89, 8.92], [-1.68, 2.24, 9.91], [-1.68, 8.97, 10.37], [-1.68, 4.5, 10.38], [-1.68, 6.74, 10.91], [-3.36, 0.37, 11.84], [-3.36, 4.12, 11.85], [-3.35, 6.72, 13.22], [-1.68, 2.25, 13.24], [-1.69, 8.53, 14.74], [-1.67, 4.95, 14.74], [-3.37, 2.22, 15.5], [-3.39, 8.95, 16.16], [-3.34, 4.44, 16.19], [-16.77, 6.8, 16.88], [-1.77, 0.61, 17.57], [-1.59, 3.88, 17.57], [-15.13, 6.73, 7.47], [-0.0, 2.25, 7.64], [-0.0, 8.58, 8.92], [-0.0, 4.89, 8.92], [-15.13, 2.24, 9.91], [-15.13, 8.97, 10.37], [-15.13, 4.5, 10.38], [-15.12, 6.74, 10.91], [-16.81, 0.37, 11.84], [-0.0, 4.12, 11.85], [-0.01, 6.75, 13.22], [-15.14, 2.25, 13.22], [-15.13, 8.57, 14.7], [-15.13, 4.96, 14.69], [-16.8, 2.28, 15.5], [-0.02, 0.06, 16.19], [-16.78, 4.53, 16.16], [-13.35, 6.79, 16.74], [-15.11, 0.6, 17.52], [-15.05, 4.12, 17.53], [-4.2, 1.35, 30.74], [-5.04, 4.04, 30.93], [-5.04, 4.04, 28.14], [-4.2, 1.35, 28.11], [-4.2, 1.34, 25.4], [-5.04, 4.04, 25.4], [-5.06, 4.08, 22.75], [-4.2, 1.34, 22.75], [-4.17, 1.53, 20.2], [-5.07, 4.1, 20.14], [-7.56, 3.15, 30.74], [-8.4, 5.84, 30.93], [-8.4, 5.84, 28.14], [-7.56, 3.14, 28.11], [-7.56, 3.14, 25.4], [-8.4, 5.84, 25.4], [-8.39, 5.87, 22.7], [-7.6, 3.16, 22.71], [-7.48, 2.99, 20.14], [-8.33, 5.9, 19.32], [-5.88, 6.74, 30.74], [-6.72, 0.45, 30.93], [-6.72, 0.45, 28.14], [-5.88, 6.74, 28.11], [-5.88, 6.73, 25.4], [-6.72, 0.45, 25.4], [-6.74, 0.42, 22.65], [-5.89, 6.77, 22.61], [-5.8, 6.79, 19.9], [-6.74, 0.41, 19.82], [-12.61, 1.35, 30.74], [-13.44, 4.04, 30.93], [-13.44, 4.04, 28.14], [-12.6, 1.35, 28.11], [-12.6, 1.34, 25.4], [-13.44, 4.04, 25.4], [-13.43, 4.07, 22.65], [-12.57, 1.33, 22.71], [-12.69, 1.5, 20.14], [-13.42, 4.08, 19.83], [-10.93, 4.94, 30.74], [-11.76, 7.63, 30.93], [-11.76, 7.64, 28.14], [-10.92, 4.94, 28.11], [-10.92, 4.94, 25.4], [-11.76, 7.63, 25.4], [-11.78, 7.6, 22.71], [-10.89, 4.95, 22.65], [-10.86, 5.08, 20.02], [-11.84, 7.58, 19.31], [-9.25, 8.54, 30.74], [-10.08, 2.25, 30.93], [-10.08, 2.25, 28.14], [-9.24, 8.53, 28.11], [-9.24, 8.53, 25.4], [-10.08, 2.24, 25.4], [-10.08, 2.24, 22.71], [-9.28, 8.53, 22.65], [-9.31, 8.39, 20.02], [-10.08, 2.24, 19.38], [-15.97, 3.15, 30.74], [-16.8, 5.84, 30.93], [-16.81, 5.84, 28.14], [-15.97, 3.14, 28.11], [-15.96, 3.14, 25.4], [-16.8, 5.84, 25.4], [-16.8, 5.81, 22.69], [-15.96, 3.15, 22.75], [-16.0, 2.97, 20.2], [-0.04, 5.59, 19.52], [-14.29, 6.74, 30.74], [-15.12, 0.45, 30.93], [-15.12, 0.45, 28.14], [-14.28, 6.74, 28.11], [-14.28, 6.73, 25.4], [-15.12, 0.45, 25.4], [-15.11, 0.41, 22.76], [-14.28, 6.71, 22.61], [-14.37, 6.69, 19.9], [-15.09, 0.39, 20.14], [-2.52, 4.94, 30.74], [-3.36, 7.63, 30.93], [-3.36, 7.64, 28.14], [-2.52, 4.94, 28.11], [-2.52, 4.94, 25.4], [-3.36, 7.63, 25.4], [-3.37, 7.67, 22.69], [-2.52, 4.98, 22.71], [-2.64, 5.14, 20.12], [-3.33, 7.88, 19.51], [-0.84, 8.54, 30.74], [-1.68, 2.25, 30.93], [-1.68, 2.25, 28.14], [-0.84, 8.53, 28.11], [-0.84, 8.53, 25.4], [-1.68, 2.24, 25.4], [-1.68, 2.25, 22.68], [-0.84, 8.49, 22.72], [-0.73, 8.34, 20.12], [-1.68, 2.25, 19.88]], "relaxed_positions_A": [[-11.76, 6.73, 7.47], [-13.45, 2.25, 7.64], [-13.45, 8.58, 8.92], [-13.45, 4.89, 8.92], [-11.76, 2.24, 9.91], [-11.77, 8.97, 10.37], [-11.77, 4.5, 10.38], [-11.76, 6.74, 10.91], [-13.44, 0.37, 11.84], [-13.45, 4.12, 11.85], [-13.46, 6.75, 13.22], [-11.8, 2.24, 13.2], [-11.75, 8.55, 14.67], [-11.76, 4.94, 14.69], [-13.43, 2.24, 15.49], [-13.41, 0.04, 16.16], [-13.43, 4.49, 16.13], [-10.08, 6.74, 16.93], [-11.62, 0.56, 17.46], [-11.79, 3.78, 17.5], [-8.4, 6.73, 7.47], [-10.09, 2.25, 7.64], [-10.08, 8.58, 8.92], [-10.09, 4.89, 8.92], [-8.4, 2.24, 9.91], [-8.4, 8.97, 10.37], [-8.41, 4.5, 10.38], [-8.4, 6.74, 10.91], [-10.08, 0.37, 11.84], [-10.08, 4.12, 11.85], [-10.08, 6.74, 13.19], [-8.37, 2.25, 13.2], [-8.41, 8.53, 14.69], [-8.42, 4.92, 14.67], [-10.08, 2.25, 15.35], [-10.03, 0.03, 16.1], [-10.14, 4.46, 16.1], [-6.77, 6.69, 16.71], [-8.37, 0.71, 17.5], [-8.54, 3.93, 17.46], [-5.04, 6.73, 7.47], [-6.72, 2.25, 7.64], [-6.72, 8.58, 8.92], [-6.72, 4.89, 8.92], [-5.04, 2.24, 9.91], [-5.04, 8.97, 10.37], [-5.04, 4.5, 10.38], [-5.04, 6.74, 10.91], [-6.72, 0.37, 11.84], [-6.72, 4.12, 11.85], [-6.71, 6.72, 13.22], [-5.04, 2.24, 13.25], [-5.04, 8.55, 14.69], [-5.04, 4.88, 14.69], [-6.73, 2.25, 15.49], [-6.74, 8.98, 16.13], [-6.76, 4.46, 16.16], [-3.47, 6.67, 16.88], [-5.12, 0.37, 17.54], [-5.06, 3.97, 17.54], [-1.68, 6.73, 7.47], [-3.36, 2.25, 7.64], [-3.36, 8.58, 8.92], [-3.36, 4.89, 8.92], [-1.68, 2.24, 9.91], [-1.68, 8.97, 10.37], [-1.68, 4.5, 10.38], [-1.68, 6.74, 10.91], [-3.36, 0.37, 11.84], [-3.36, 4.12, 11.85], [-3.35, 6.72, 13.23], [-1.68, 2.24, 13.27], [-1.69, 8.55, 14.75], [-1.67, 4.93, 14.75], [-3.37, 2.21, 15.54], [-3.39, 8.95, 16.19], [-3.34, 4.43, 16.19], [-16.7, 6.8, 16.88], [-1.74, 0.62, 17.58], [-1.62, 3.88, 17.58], [-15.13, 6.73, 7.47], [-0.0, 2.25, 7.64], [-0.0, 8.58, 8.92], [-0.0, 4.89, 8.92], [-15.13, 2.24, 9.91], [-15.13, 8.97, 10.37], [-15.13, 4.5, 10.38], [-15.12, 6.74, 10.91], [-16.81, 0.37, 11.84], [-0.0, 4.12, 11.85], [-0.01, 6.75, 13.23], [-15.13, 2.25, 13.25], [-15.13, 8.59, 14.69], [-15.13, 4.92, 14.69], [-16.79, 2.28, 15.54], [-0.03, 0.06, 16.19], [-16.78, 4.52, 16.19], [-13.4, 6.79, 16.71], [-15.11, 0.52, 17.54], [-15.05, 4.12, 17.55], [-4.21, 1.35, 30.81], [-5.04, 4.04, 31.0], [-5.05, 4.05, 28.2], [-4.2, 1.35, 28.18], [-4.2, 1.35, 25.47], [-5.04, 4.04, 25.47], [-5.06, 4.09, 22.81], [-4.21, 1.33, 22.8], [-4.16, 1.51, 20.24], [-5.08, 4.06, 20.16], [-7.57, 3.15, 30.81], [-8.41, 5.84, 31.0], [-8.41, 5.84, 28.2], [-7.57, 3.15, 28.18], [-7.56, 3.14, 25.47], [-8.4, 5.84, 25.47], [-8.38, 5.85, 22.79], [-7.59, 3.14, 22.76], [-7.48, 2.95, 20.17], [-8.33, 5.92, 19.29], [-5.89, 6.74, 30.81], [-6.72, 0.45, 31.0], [-6.73, 0.45, 28.2], [-5.89, 6.74, 28.18], [-5.88, 6.74, 25.47], [-6.72, 0.45, 25.47], [-6.73, 0.41, 22.73], [-5.88, 6.75, 22.65], [-5.78, 6.76, 19.89], [-6.73, 0.39, 19.87], [-12.61, 1.35, 30.81], [-13.45, 4.04, 31.0], [-13.45, 4.05, 28.2], [-12.61, 1.35, 28.18], [-12.6, 1.35, 25.47], [-13.44, 4.04, 25.47], [-13.44, 4.09, 22.73], [-12.58, 1.35, 22.76], [-12.69, 1.55, 20.17], [-13.44, 4.1, 19.87], [-10.93, 4.95, 30.81], [-11.77, 7.64, 31.0], [-11.77, 7.64, 28.2], [-10.93, 4.94, 28.18], [-10.92, 4.94, 25.47], [-11.76, 7.64, 25.47], [-11.78, 7.62, 22.79], [-10.89, 4.95, 22.69], [-10.84, 5.1, 20.05], [-11.84, 7.55, 19.29], [-9.25, 8.54, 30.81], [-10.09, 2.25, 31.0], [-10.09, 2.25, 28.2], [-9.25, 8.54, 28.18], [-9.24, 8.53, 25.47], [-10.08, 2.25, 25.47], [-10.08, 2.25, 22.81], [-9.28, 8.53, 22.69], [-9.33, 8.38, 20.05], [-10.08, 2.25, 19.31], [-15.97, 3.15, 30.81], [-16.81, 5.84, 31.0], [-16.81, 5.84, 28.2], [-15.97, 3.15, 28.18], [-15.97, 3.14, 25.47], [-16.81, 5.84, 25.47], [-16.8, 5.82, 22.79], [-15.96, 3.16, 22.8], [-16.01, 2.98, 20.24], [-0.06, 5.6, 19.5], [-14.29, 6.74, 30.81], [-15.13, 0.45, 31.0], [-15.13, 0.45, 28.2], [-14.29, 6.74, 28.18], [-14.29, 6.74, 25.47], [-15.13, 0.45, 25.47], [-15.11, 0.41, 22.81], [-14.29, 6.72, 22.65], [-14.39, 6.71, 19.89], [-15.08, 0.43, 20.16], [-2.53, 4.95, 30.81], [-3.36, 7.64, 31.0], [-3.36, 7.64, 28.2], [-2.52, 4.94, 28.18], [-2.52, 4.94, 25.47], [-3.36, 7.64, 25.47], [-3.37, 7.65, 22.79], [-2.52, 4.98, 22.76], [-2.65, 5.1, 20.17], [-3.3, 7.87, 19.5], [-0.85, 8.54, 30.81], [-1.68, 2.25, 31.0], [-1.68, 2.25, 28.2], [-0.84, 8.54, 28.18], [-0.84, 8.53, 25.47], [-1.68, 2.25, 25.47], [-1.68, 2.25, 22.76], [-0.84, 8.5, 22.76], [-0.71, 8.37, 20.17], [-1.68, 2.25, 19.95]], "largest_force_eV_per_A": 0.039}, "notes_on_the_results": {"warnings": ["ScAs has few states at its Fermi level, which its faces, strain or doping can therefore move, and it's calculated without spin–orbit coupling."]}, "run_times": ["structure search with the learned potential PET-MAD and D3 (200 atoms): 328 s on 16 vCPUs (AMD EPYC).", "r²SCAN+rVV10 relaxation of a slab in our DFT code, 7 runs (100 to 200 atoms): 65 to 885 s each on 16 vCPUs (AMD EPYC, Intel Xeon).", "r²SCAN+rVV10 single point of a slab in our DFT code, 7 runs (100 to 200 atoms): 78 to 540 s each on 16 vCPUs (AMD EPYC, Intel Xeon).", "r²SCAN+rVV10 single point of a slab in our DFT code (200 atoms): 1,740 s on 60 vCPUs (Intel Xeon)."]}